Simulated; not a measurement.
{"what": "Modifying a surface, as before an etch: added HF, on hydroxylated bixbyite Y₂O₃(111), with 3.1 bridging OH per nm²", "coverage": "4 HF molecules in the cell, which is 2.1 per nm², or 4 for each (1×1) cell of the unreconstructed face", "series": "The coverage changes, through 1, 2, 4, 6 and 8 in the cell.", "method": "Plane-wave PAW DFT in our DFT code, with a smooth cutoff centred on 570 eV, a Γ-centred 2×2 mesh, a dipole correction, and Gaussian smearing of 0.02 eV, extrapolated to zero. Slabs and gases were relaxed in r²SCAN+rVV10. RPBE, rev-vdW-DF2 and HSE06 are single points on the r²SCAN+rVV10 structures and lattice, and of those only rev-vdW-DF2 has dispersion. The cell keeps the untreated lattice, so a modified layer can be strained. Energies have no zero-point, thermal or spin–orbit terms, and none is a barrier. Each slab's energy had a search for lower electronic states, spin-polarised ones included (a lighter one in HSE06). Each gas is the lowest of a few shapes, in each functional's own lowest spin, which needn't be the measured ground state.", "starting_surface": "Y₄₈H₁₂O₇₈, over 194.0 Å². The slab was cut from the bulk crystal, with 3 trilayers, of which the lowest is held. Water was split on it, at places that were sought with the learned potential PET-MAD and ranked in r²SCAN+rVV10. Its back has the same ending, which is held too.", "search": "Basin hopping with short anneals, on the learned potentials PET-MAD-XS and PET-MAD-S (1.6), which have no spin, tried 7,569 structures, with the added atoms on the surface, in its bonds and beneath it. From the lowest, 200 more were tried on another learned potential. The lowest structures with other added elements were also tried here, first on a learned potential. The surface's own atoms could move, but none was added or lost. A structure didn't count if a molecule had come off (but for a hydride that hydrogen bonds hold), if two like added atoms had bonded, if one lay among the held atoms, or if it stood over 6 Å above the starting top. DFT calculated 20 of them and relaxed 15, with PET-MAD-S choosing the optimiser's steps. The lowest in this cell needn't be the real surface's form, nor one that it can reach.", "known_errors": "This surface's values haven't been checked against measurements. On elemental metals, r²SCAN+rVV10 overbound 14 measured adatoms by a mean 12% of their bonds (0.41 eV), and RPBE erred by 5%. Against nine measured enthalpies of reactions among main-group gases, the bare electronic energies were off by a mean 2% (0.16 eV) in r²SCAN+rVV10, 8% in RPBE, 5% in rev-vdW-DF2 and 2% in HSE06. Against four of tungsten's fluorides, which also lack spin–orbit coupling, r²SCAN+rVV10 overbound by a mean 7% (0.9 eV). Removal energies haven't been checked against measurements, and aren't etch rates. They can jump by several eV between coverages, with how well the hole heals. Of about 1,600 whose remaining atoms another calculation also reached, a fifth were over 10% lower with the rest in its lowest known form. RPBE's removal energies can be far below the others'. In one test each on Si, TiN and HfO₂, relaxing the slabs in RPBE at its own volume raised them by 1, 5 and 19% (up to 0.65 eV), which closed under a fifth of that difference. A second search, twice as hard and from another seed, ended over 0.05 eV a cell above or below the first in 3 of 78 plain overlayers, and in 33 of 76 rebuilt layers. Those 33 differed by a median 3% of the mean reaction energy (0.04 eV), and four by over 10%. On the same structures and one k-point, VASP differed from our DFT code by a mean 0.7% in both 173 reaction energies (0.01 eV) and 100 removal energies (0.03 eV). Lower structures can still have been missed. A rebuilt layer's shift of levels depends on the structure that its search ended in, which all the methods share. In 76 such layers a second search moved it by a mean 22% (0.24 eV) in r²SCAN+rVV10, and by up to 2 eV, with a change of sign. It moved 78 plain overlayers' shifts by a mean 4%, and seven of those by 0.05 to 0.5 eV.", "lowest_structure_in_r²SCAN+rVV10": "Back bonds broken in the cell: 0. Added atoms that lie beneath a neighbour, other than H on N, O or a halogen: 3. Still whole: 0 of the 4 HF.", "reaction_energies_eV (negative is downhill)": [{"reaction": "HF(g) → HF(surface, split or whole)", "mean_from_the_starting_surface": {"r²SCAN+rVV10": -2.46, "RPBE": -1.61, "rev-vdW-DF2": -2.16, "HSE06": -2.11}, "methods_on_its_sign": "they agree", "mean_from_2_to_4_in_the_cell": {"r²SCAN+rVV10": -2.49, "RPBE": -1.5, "rev-vdW-DF2": -2.14, "HSE06": -2.07}}], "taking_off_an_atom": {"about": "The energy to take one atom of the surface into the gas, alone or with ligands from within 5 Å. PET-MAD-S ranked up to 12 unlike atoms that have enough within that reach, mostly with only their own and the nearest others, and DFT relaxed what the easiest of those left behind. That had no further search, so each value is an upper bound on its reaction's energy in this cell. A lone atom was taken from a modified site. Bonds and moves are net changes, since a like atom can drop into the hole. Only these products were tried.", "from_this_surface": [{"leaves_as": "H₂O(g)", "its_unpaired_electrons_in_r²SCAN+rVV10": 0, "energy_eV": {"r²SCAN+rVV10": 1.72, "RPBE": 0.79, "rev-vdW-DF2": 1.44, "HSE06": 1.33}, "methods_on_the_sign": "they agree", "bonds_cut": {"Y–O": 3, "O–H": 1}, "net_bonds_gained_by_the_rest": {"Y–F": -1}, "its_ligands": "It had 1 of its 2 ligands, and took 1 from other atoms.", "atoms_tried": 12, "largest_move_of_the_rest_Å": 2.24}]}, "the_modified_layer": {"about": "All in r²SCAN+rVV10, as means over each group. For the surface's own atoms, two numbers are the values before and after the modification. Bonds are judged by distance. A back bond joins two of the starting surface's atoms, other than H and terminal groups, and counts as broken once it's 25% longer or another atom has gone into it. ICOHP (more negative for a stronger covalent bond, and not a bond energy) and the bond order ICOBI come from our DFT code's own, still provisional projection, and compare only between bonds of the same elements. Bader's charges are left out where their basins are in doubt. Löwdin's depend on the projection, and show only trends. An H on an anion can lie near enough to Y to count as bonded to it, here and in the removals, which is only a contact.", "added_atoms": [{"atoms": "3 F, bonded to 4 Y, with at least one of those over 0.6 Å above it", "height_over_those_Å": 0.16, "Bader_charge_e": -0.84, "Löwdin_charge_e": -0.44, "F–Y": {"length_Å": 2.362, "range_Å": [2.21, 2.57], "ICOHP_eV": -2.27, "ICOBI": 0.22}}, {"atoms": "1 F, bonded to 3 Y", "height_over_those_Å": 1.15, "Bader_charge_e": -0.86, "Löwdin_charge_e": -0.55, "F–Y": {"length_Å": 2.458, "ICOHP_eV": -2.15, "ICOBI": 0.23}}, {"atoms": "4 H, bonded to 1 O", "height_over_those_Å": 0.93, "Bader_charge_e": 0.54, "Löwdin_charge_e": 0.38, "H–O": {"length_Å": 0.961, "ICOHP_eV": -9.37, "ICOBI": 0.83}}], "lowest_and_highest_added_atom_over_the_starting_top_Å": [-4.74, -0.09], "mean_distance_to_the_nearest_like_added_atom_Å": {"H": 4.96, "F": 5.86}, "the_surface's_atoms": [{"atoms": "4 O, bonded to 1 H of the added atoms", "rise_Å": 0.48, "Bader_charge_e": [-1.46, -1.35], "change_of_Löwdin_charge_e": -0.02, "back_bonds_an_atom": {"before": 3.0, "kept": 3.0}, "kept_back_bonds": {"to": "Y", "length_Å": [2.212, 2.494], "ICOHP_eV": [-4.4, -2.38], "ICOBI": [0.61, 0.297]}}, {"atoms": "15 Y, bonded to 1 F of the added atoms", "rise_Å": -0.01, "Bader_charge_e": [2.21, 2.24], "change_of_Löwdin_charge_e": 0.04, "back_bonds_an_atom": {"before": 5.9, "kept": 5.9}, "kept_back_bonds": {"to": "O", "length_Å": [2.303, 2.341], "ICOHP_eV": [-3.53, -3.25], "ICOBI": [0.473, 0.431]}}], "broken_back_bonds_in_the_cell": 0}, "levels_eV": {"about": "The edges are the highest filled and lowest empty levels on the mesh, from the vacuum over the top face. The whole slab's are often states of its untreated back, so the upper half's take only levels with a third or more of their weight above about the starting slab's middle, and can jump by 1 eV or more as a level crosses that share. They are a thin slab's, which may be surface states, and aren't the bulk's ionisation energy or electron affinity.", "edges": {"r²SCAN+rVV10": {"before": {"whole_slab": [-5.11, -1.26], "upper_half": [-5.11, -1.26]}, "after": {"whole_slab": [-4.51, -0.93], "upper_half": [-4.94, -0.93]}}, "HSE06": {"before": {"whole_slab": [-5.78, -1.14], "upper_half": [-5.78, -1.14]}, "after": {"whole_slab": [-5.15, -0.91], "upper_half": [-5.59, -0.91]}}}, "rise_of_the_vacuum_level_over_the_held_atoms'_potential": {"r²SCAN+rVV10": -0.59, "RPBE": -0.54, "rev-vdW-DF2": -0.58, "HSE06": -0.62}}, "other_structures": {"others_that_r²SCAN+rVV10_relaxed_to_within_0.01_to_0.2_eV_a_cell": 4, "some_with_other_sites_or_bonds (which needn't be the next lowest)": [{"r²SCAN+rVV10_energy_above_this_one_eV_a_cell": 0.29, "added_atoms": "4 H bonded to 1 O; 2 F bonded to 3 Y; 1 F bonded to 4 Y; 1 F bonded to 4 Y, with at least one of those over 0.6 Å above it. Broken bonds of the surface's own: 1. New ones: 2."}, {"r²SCAN+rVV10_energy_above_this_one_eV_a_cell": 0.59, "added_atoms": "4 H bonded to 1 O; 3 F bonded to 4 Y; 1 F bonded to 3 Y. Broken bonds of the surface's own: 0."}]}, "structure": {"about": "Relaxed in r²SCAN+rVV10, in Cartesian Å, and without its 40 deepest atoms.", "cell": [[14.966, 0.0, 0.0], [-7.483, 12.961, 0.0], [0.0, 0.0, 30.0]], "added": ["H 3.80 1.87 12.56", "H -1.81 5.20 12.36", "H -2.06 11.91 12.35", "H 4.39 8.44 12.09", "F -0.03 8.65 11.37", "F 11.31 4.17 9.78", "F 5.43 1.07 9.78", "F -0.01 0.04 7.91"], "others": ["H 1.80 5.44 12.66", "H 1.76 11.82 12.64", "H -3.72 8.57 12.64", "H 11.46 2.33 12.55", "H 6.02 11.78 12.41", "H -5.71 12.30 12.41", "O 1.86 5.27 11.72", "O 1.91 11.93 11.70", "O -3.88 8.63 11.69", "O 3.68 2.04 11.62", "O 11.29 2.15 11.62", "O -5.73 11.99 11.50", "O 5.76 11.89 11.49", "O -1.87 5.28 11.41", "O -1.98 11.92 11.40", "O -0.10 2.02 11.25", "O 4.02 8.51 11.20", "O 7.23 8.65 11.17", "O 9.26 5.31 11.08", "O 7.42 2.32 11.05", "O 5.67 5.45 10.95", "Y 1.73 3.09 10.64", "Y 9.18 9.70 10.60", "Y 11.26 0.00 10.59", "Y 7.58 6.57 10.55", "Y 9.37 3.15 10.53", "Y 5.48 3.29 10.51", "Y 3.64 6.25 10.38", "Y 7.53 0.10 10.34", "Y 11.11 6.47 10.33", "Y 1.91 9.66 10.23", "Y -1.87 9.77 10.23", "Y -0.11 6.47 10.22", "Y -1.69 3.13 10.17", "Y 5.71 9.90 10.17", "Y -0.02 0.11 10.17", "Y -3.88 12.84 10.11", "O 1.81 7.44 9.80", "O 0.11 10.84 9.79", "O -1.98 7.63 9.78", "O 9.54 0.91 9.65", "O 3.43 4.14 9.64", "O 3.70 11.01 9.63", "O -3.96 10.65 9.61", "O 9.46 7.80 9.60", "O 0.19 4.29 9.59", "O 1.90 1.15 9.44", "O 12.92 0.97 9.43", "O 7.61 10.84 9.42", "O 7.38 6.33 8.39", "O 9.18 3.38 8.37", "O 5.81 3.31 8.37", "O 3.99 6.65 8.23", "O 7.25 0.10 8.14", "O 11.26 6.21 8.12", "O 5.46 9.45 8.03", "O 1.87 9.54 7.98", "O -1.73 9.81 7.97", "O -0.15 6.59 7.94", "O -1.92 3.45 7.93", "O -3.49 12.87 7.92", "Y 1.92 7.31 7.52", "Y 0.19 10.96 7.51", "Y -2.12 7.64 7.50", "Y 3.97 4.40 7.48", "Y 9.15 1.24 7.46", "Y 9.32 7.30 7.45", "Y 3.68 10.78 7.33", "Y -3.72 10.73 7.31", "Y 0.03 4.38 7.31", "Y 7.48 4.33 7.30", "Y 11.02 4.16 7.24", "Y 5.59 1.34 7.23", "Y 5.85 7.43 7.18", "Y 7.24 10.75 7.12", "Y 13.17 1.32 7.11", "Y 2.04 0.88 7.10", "O 5.37 12.05 6.70", "O -5.68 11.56 6.69", "O 0.32 2.28 6.69", "O 1.99 12.14 6.65", "O 2.07 5.19 6.64", "O -4.04 8.59 6.62", "O 3.64 2.42 6.50", "O 11.04 1.93 6.50", "O 7.75 8.60 6.49", "O 9.18 5.40 6.30", "O 7.56 2.30 6.30", "O 5.67 5.25 6.30", "O -0.12 10.62 5.30", "O 1.77 7.75 5.30", "O -1.66 7.54 5.30", "O 3.69 10.46 5.12", "O -0.26 4.53 5.12", "O -3.43 10.92 5.12", "O 5.48 0.80 5.09", "O 5.43 7.81 5.09", "O 11.53 4.34 5.09"]}, "run_times": ["r²SCAN+rVV10 relaxation of the starting surface in our DFT code, with other functionals' single points (138 atoms): 993 s on 16 vCPUs (AMD EPYC).", "r²SCAN+rVV10 relaxations of a gas in our DFT code, with other functionals' single points, 2 runs (2 to 3 atoms): 800 to 1,851 s each on 8 vCPUs (AMD EPYC).", "r²SCAN+rVV10 relaxations with the treatment undone, in our DFT code (138 atoms): 223 s on 16 vCPUs (AMD EPYC 9755).", "HSE06 single points in our DFT code, from r²SCAN+rVV10's states, 2 runs (138 to 143 atoms): 5,564 to 7,282 s each on 32 vCPUs (AMD EPYC 9755, Intel Xeon).", "basin hopping on the learned potentials PET-MAD-XS and PET-MAD-S (1.6), 2 runs (146 atoms): 2,411 to 3,105 s each on 16 vCPUs (AMD EPYC).", "random changes to structures, with no calculation: 10 s on 4 vCPUs (AMD EPYC).", "relaxations with a learned potential, and not DFT, 3 runs (146 atoms): 1 to 31 s each on one shared H100.", "r²SCAN+rVV10 relaxations of a coverage's candidates in our DFT code, with other functionals' single points (146 atoms): 5,206 s on 16 vCPUs (Intel Xeon).", "r²SCAN+rVV10 relaxations of the surfaces that products leave behind, in our DFT code, with other functionals' single points (143 atoms): 1,170 s on 16 vCPUs (AMD EPYC)."]}